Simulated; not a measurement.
{"formula": "PaCrAl", "space_group": "C2/m", "property": "optical response and colour of a metal", "method": {"name": "r²SCAN", "program": "dft", "known_error": "In our tests on 21 metals, its reflectance near 633 nm missed the measured one by 4 percentage points in the median, but by 19 to 28 in copper, TiN and AuAl₂, and in an earlier test by 38 in VN."}, "notes": ["The spectrum is that of independent particles, without local fields or spin–orbit coupling. The free electrons' damping isn't calculated, but taken as 0.1 eV. The transitions between bands are smeared by 0.1 eV, and their lifetimes, which would smooth peaks and dips, are left out.", "A reflectance is a flat surface's at normal incidence, and the colour is that of its mirror reflection in daylight. They and ε are means over polarisations. The film is free-standing and has that mean ε, and the sunlight is AM1.5G. The sphere is far smaller than the wavelength, and a value for a range is a mean over photon energy.", "Correlation, which makes the electrons of a narrow f band heavier, is left out, so the real plasma energies are probably lower. r²SCAN misplaces the f levels of Pa, so the transitions from or to them are unreliable.", "The lowest plasmon is taken as the first energy at which ε₁ rises through zero with an ε₂ under 2, or under 5 if that zero is sharp. The strongest peak of energy loss can lie far higher. Over 8 eV ε₁ often grazes zero, so the plasmon can be many eV wide, and another zero could have counted. Its energy hasn't been tested against measurement.", "The remaining notes are on the crystal's structure and ground state.", "Few compounds of Pa have been made, so a missing competing phase is likelier than usual.", "r²SCAN puts the magnetic metals Cr, Fe and Co too low in energy beside many of their compounds, so one that has been made can seem unstable, most of all where that element is among its competing phases.", "DFT can miss strong correlation in the 5f bands of protactinium, so the real states at the Fermi level may be quite different."], "values": {"unscreened_plasma_energy_of_free_electrons_eV": 3.09, "least_unscreened_plasma_energy_over_polarisations_eV": 2.35, "polarisation_of_plasmon_and_onset": "in the direction in which the crystal conducts best", "lowest_plasmon_eV": 17.16, "interband_onset_eV": null, "reflectance_percent": {"450 nm": 54, "550 nm": 58, "633 nm": 57, "650 nm": 58}, "permittivity_at_633_nm": {"ε1": 0.26, "ε2": 26}, "interband_ε2": {"0.5 eV": 48, "0.75 eV": 44, "1 eV": 56, "1.25 eV": 44, "1.5 eV": 36, "2 eV": 26, "3 eV": 19, "5 eV": 9.9}, "colour_CIELAB": {"L*": 80, "a*": -1, "b*": 2, "C*": 3}, "sunlight_absorbed_by_an_opaque_piece_percent": 41, "daylight_through_a_10_nm_film_percent": 17, "width_of_hyperbolic_range_eV": 0.0, "absorption_of_a_small_sphere_in_water_um2_per_um3": {"400 to 700 nm": 11, "700 to 1350 nm": 3.6}, "mean_interband_ε2_from_800_to_2500_nm": 45}, "structure": {"cell": {"a": 10.832, "b": 4.525, "c": 4.642, "beta": 101.5}, "sites": [["Pa", "4i", 0.1321, 0, 0.3048], ["Cr", "4i", 0.1921, 0, 0.8751], ["Al", "4i", 0.4215, 0, 0.2135]], "relaxed_in": "r²SCAN", "starting_structure": "a calculated one from the Open Quantum Materials Database"}, "ground_state": {"method": "r²SCAN", "program": "dft", "energy_above_hull_meV_per_atom": 106, "magnetic_order": "none"}, "notes_on_the_results": {"notes": ["The free electrons' plasma energy is 3.09 eV (4.0 at 3° from c, 2.7 nearly perpendicular to the bc plane and 2.3 along b). The plasmon is given for light polarised in the direction in which the crystal conducts best. That polarisation's ε₁ first rises through zero at 0.57 eV, but with an ε₂ of 58 that is too damped to count as a plasmon. The lowest zero that is sharp, or has little loss, is the plasmon at 17.16 eV.", "Up to 8 eV, the mean ε₂ of the transitions between bands has a local peak of 58 at 1.0 eV. For light polarised in the direction in which the crystal conducts best, the ε₂ of the transitions between bands is already over 1 at 0.3 eV, the lowest energy that is looked at, so no onset is given. A clear window, in which it stays under 1 just above the plasmon, is looked for only where the plasmon lies under 5 eV.", "At 633 nm, by axis, ε is −9.5 + 35i at 5° from c, 1.4 + 20i along b and 8.9 + 25i nearly perpendicular to the bc plane. Depending on the polarisation, the reflectance runs from 52 to 67%, a contrast of 15 points.", "The absorption of a small sphere of it in water has no strong, clear peak between 0.5 and 5 eV, but rises to 53 μm² per μm³ by 5 eV. The sphere's plasmon needs ε₁ near −3.5 and a small ε₂.", "From 1.04 eV to 3.08 eV, ε₁ is negative for one polarisation and positive for another, and that is the widest of several such stretches. But to count as hyperbolic it has to be larger in size than ε₂ in both, and no such range is 0.05 eV wide. Within that stretch it comes nearest at 1.48 eV, where ε is −21 + 52i at 12° from c and 11 + 24i at 24° from a."]}, "run_times": {"this_property": ["r²SCAN single point with independent-particle optics (6 atoms, 576 k-points, 98 bands, k·p interpolation between the k-points): 71 s on 4 vCPUs (AMD EPYC)."]}}